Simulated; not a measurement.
{"formula": "KPbNpCl6", "space_group": "P-31c", "property": "Bader charges", "method": {"name": "r²SCAN+U (U = 1 eV on Np), with Bader's analysis of the density", "program": "our DFT code", "known_error": "In our tests on over 100 crystals, our DFT code's and VASP's mean charges of an element differed by 0.01 e in the median, and by about 0.3 e at most, in perchlorates, where our DFT code's match a calculation with all the electrons."}, "notes": ["A Bader charge is not an oxidation state: in a salt it's usually smaller, and in an alloy it also counts how the atoms share the space.", "Our own script averages the atoms' charges, and gives any maximum of the density on a bond between two like atoms of a non-metal or metalloid to those atoms.", "The values leave out spin–orbit coupling.", "The remaining notes are on the crystal's structure and ground state.", "The ground state's moments on neptunium are the spins alone, without the orbital moments that spin–orbit coupling brings. The real moments on neptunium, and their order, may be quite different, or they may vanish.", "With spin–orbit coupling a gap in r²SCAN+U is usually too narrow, so it needn't be nearer the real one than the gap without.", "r²SCAN+U can choose the wrong magnetic order, or give one to a crystal that really has none."], "caution": "The crystal's structure or ground state is in some doubt; see the notes after the results.", "structure": {"cell": {"a": 7.375, "c": 13.141}, "sites": [["K", "2b", 0, 0, 0], ["Pb", "2c", "1/3", "2/3", 0.25], ["Np", "2d", "2/3", "1/3", 0.25], ["Cl", "12i", 0.0145, 0.3691, 0.6309]], "relaxed_in": "r²SCAN+U (U = 1 eV on Np)", "starting_structure": "a calculated one from the Alexandria database"}, "values": {"mean_charges_e": {"K": 0.89, "Pb": 1.35, "Np": 2.11, "Cl": -0.72}, "mean_basin_volumes_Å3": {"K": 22.8, "Pb": 24.6, "Np": 21.3, "Cl": 37.6}}, "ground_state": {"method": "r²SCAN+U", "program": "our DFT code", "energy_above_hull_meV_per_atom": 52, "magnetic_order": "ferromagnetic", "kind_of_order_is_decided_in_this_method": false}, "notes_on_the_results": {"notes": ["The basins leave out 5% of the cell, where the density is under 0.001 electrons per bohr³.", "The remaining notes are on the crystal's structure and ground state.", "The magnetic order is undecided, since the lowest states are too close to rank with confidence. The spins lie 7.4 Å or more apart and hardly couple, so they would be paramagnetic at all but the lowest temperatures."]}, "run_times": {"this_property": ["Our DFT code, r²SCAN+U single point with Bader charges (18 atoms, 75 k-points, spin-polarised): 45 s on 16 vCPUs (Intel Xeon)."]}}